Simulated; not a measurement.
{"formula": "La12InSn3", "space_group": "P4/mmm", "property": "electric field gradients and quadrupole couplings", "method": {"name": "r²SCAN", "program": "dft", "known_error": "In our tests on 74 crystals, none a known magnet or with a U, 83 quadrupole couplings lay typically 10% from the measured ones, but small ones can be far off, and in four salts with nearly degenerate d orbitals Fe's Mössbauer splittings were mostly 1.6 to 3 times too large."}, "notes": ["The gradients are for atoms at rest. Vzz is the tensor's principal value of largest size. A coupling is the size of eQVzz/h, for the isotope's tabulated quadrupole moment Q (Stone, IAEA, INDC(NDS)-0833, 2021). A site's number counts its element's sites in the structure's order.", "Spin–orbit coupling is left out, which can move the gradients at and beside In and Sn. In our tests it moved some heavy elements' by next to nothing, and Bi's in Bi₂Se₃ by over half.", "The gradients are those of the magnetic state, whose order, uneven filling of the orbitals or slight distortion can give a site a gradient or an asymmetry that the structure's symmetry forbids. Where it makes a site's atoms differ, the largest is given. An NQR line leaves out the hyperfine field of that order, which would split it."], "caution": "Some of these results are doubtful; see the notes after them.", "values": {"sites": {"La1": {"Vzz_1e21_V_per_m2": 15.4, "asymmetry": 0.0, "isotope": "139La", "quadrupole_coupling_size_MHz": 76.9, "highest_NQR_line_MHz": 16.5}, "La2": {"Vzz_1e21_V_per_m2": 13.0, "asymmetry": 0.0, "isotope": "139La", "quadrupole_coupling_size_MHz": 65.0, "highest_NQR_line_MHz": 13.9}, "La3": {"Vzz_1e21_V_per_m2": 13.2, "asymmetry": 0.0, "isotope": "139La", "quadrupole_coupling_size_MHz": 65.7, "highest_NQR_line_MHz": 14.1}, "La4": {"Vzz_1e21_V_per_m2": 14.4, "asymmetry": 0.03, "isotope": "139La", "quadrupole_coupling_size_MHz": 71.7, "highest_NQR_line_MHz": 15.4}, "La5": {"Vzz_1e21_V_per_m2": 13.4, "asymmetry": 0.02, "isotope": "139La", "quadrupole_coupling_size_MHz": 66.5, "highest_NQR_line_MHz": 14.3}, "In": {"Vzz_1e21_V_per_m2": -0.34, "asymmetry": 0.0, "Vzz_axis": "along c", "isotope": "115In", "quadrupole_coupling_size_MHz": 6.39, "highest_NQR_line_MHz": 1.06}, "Sn1": {"Vzz_1e21_V_per_m2": 0.27, "asymmetry": 0.0}, "Sn2": {"Vzz_1e21_V_per_m2": 0.18, "asymmetry": 0.0}}}, "structure": {"cell": {"a": 5.063, "c": 20.197}, "sites": [["La", "1a", 0, 0, 0], ["La", "1b", 0, 0, 0.5], ["La", "2g", 0, 0, 0.2507], ["La", "4i", 0, 0.5, 0.1265], ["La", "4i", 0, 0.5, 0.3755], ["In", "1c", 0.5, 0.5, 0], ["Sn", "1d", 0.5, 0.5, 0.5], ["Sn", "2h", 0.5, 0.5, 0.2505]], "relaxed_in": "r²SCAN", "starting_structure": "a calculated one from the Alexandria database"}, "ground_state": {"method": "r²SCAN", "program": "dft", "energy_above_hull_meV_per_atom": 0, "magnetic_order": "ferromagnetic", "kind_of_order_is_decided_in_this_method": false}, "notes_on_the_results": {"notes": ["At In, a coarser mesh of k-points changes the gradient by 9%.", "By Löwdin's projections, In's p orbital along the axis of Vzz holds 0.82 electrons, and the two across it 0.80 each on average. These counts move charge from anions to cations, so they compare only between sites with like neighbours, and to about 0.03 electron. In our tests an imbalance of under 0.2 electron followed the gradient poorly.", "At La1, La2, La3, La4, La5, Sn1 and Sn2, a coarser mesh of k-points may change the gradient by up to a quarter, or by 0.04 × 10²¹ V/m² where it is small.", "The remaining notes are on the crystal's structure and ground state.", "The magnetic order is undecided, since the lowest states are too close to rank with confidence. DFT often gives a metal weak moments that the real one lacks, so this one's may not be real."]}, "run_times": {"this_property": ["r²SCAN single point with electric field gradients, 2 runs (16 atoms, spin-polarised): 51 s (196 k-points) and 87 s (392 k-points) on 16 vCPUs (AMD EPYC).", "r²SCAN single point (16 atoms, 484 k-points, spin-polarised): 2.4 min on 16 vCPUs (AMD EPYC).", "Together these used 76 vCPU-minutes."]}}